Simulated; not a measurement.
{"formula": "Eu2Be2GeO7", "space_group": "P-42_1m", "property": "Bader charges", "method": {"name": "r²SCAN, with Bader's analysis of the density", "program": "our DFT code", "known_error": "In our tests on over 100 crystals, our DFT code's and VASP's mean charges of an element differed by 0.01 e in the median, and by about 0.3 e at most, in perchlorates, where our DFT code's match a calculation with all the electrons."}, "notes": ["Sites are numbered by element in the order of the structure's list, and are given only where an element's atoms differ by 0.05 e or more.", "A Bader charge is not an oxidation state: in a salt it's usually smaller, and in an alloy it also counts how the atoms share the space.", "Our own script averages the atoms' charges, and gives any maximum of the density on a bond between two like atoms of a non-metal or metalloid to those atoms.", "The remaining notes are on the crystal's structure and ground state.", "r²SCAN puts Eu's filled 4f levels too high, which narrows the gap of a compound of divalent Eu or closes it, and its volume can be 5% too small. It also binds trivalent Eu too weakly, by about 0.6 eV for each Eu atom beyond its usual error, in our test against measurement.", "Beside the open 4f shell of trivalent Ce, Eu or Yb, the gap in r²SCAN usually opens at the 4f levels, and was 4 to 8 times too narrow in our tests on five oxides.", "r²SCAN can choose the wrong magnetic order, or give one to a crystal that really has none."], "caution": "The crystal's structure or ground state is in some doubt; see the notes after the results.", "values": {"mean_charges_e": {"Eu": 2.14, "Be": 1.75, "Ge": 2.48, "O": -1.47}, "charges_of_unlike_sites_e": {"O1": -1.55, "O2": -1.49, "O3": -1.44}, "mean_basin_volumes_Å3": {"Eu": 14.9, "Be": 1.4, "Ge": 7.2, "O": 13.8}}, "structure": {"cell": {"a": 7.495, "c": 4.851}, "sites": [["Eu", "4e", 0.1599, 0.6599, 0.4999], ["Be", "4e", 0.3651, 0.8651, 0.0446], ["Ge", "2a", 0, 0, 0], ["O", "2c", 0, 0.5, 0.8225], ["O", "4e", 0.3578, 0.8578, 0.7187], ["O", "8f", 0.0785, 0.173, 0.7918]], "relaxed_in": "r²SCAN", "starting_structure": "a guess, made by putting other elements into another crystal's structure, and relaxing or resizing it with learned potentials"}, "ground_state": {"method": "r²SCAN", "program": "our DFT code", "energy_above_hull_meV_per_atom": 0, "magnetic_order": "antiferromagnetic", "kind_of_order_is_decided_in_this_method": false}, "notes_on_the_results": {"notes": ["The remaining notes are on the crystal's structure and ground state.", "Its Eu has a moment of about 6 μB, which marks it as trivalent, or nearly so. The real trivalent ion has no moment in its ground state, since its orbital moment, which is left out here, cancels its spin. r²SCAN also puts its one empty majority-spin 4f level at or just above the Fermi level, which closes any real gap or makes it far too narrow.", "The magnetic order is undecided, since the lowest states are too close to rank with confidence.", "The gap depends on the order: in r²SCAN and on the same k-points, another state, with a net moment of 6.0 μB per formula unit, has a gap that is 0.06 eV narrower.", "In its magnetic order, a distortion shifts atoms by up to 0.01 Å, which is averaged out in the structure that is given."]}, "run_times": {"this_property": ["Our DFT code, r²SCAN single point with Bader charges (24 atoms, 160 k-points, spin-polarised): 17 min on 16 vCPUs (Intel Xeon)."]}}